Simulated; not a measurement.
{"series": "The ions of MoO₂₋ₙSₙ, in the gas", "what_changes": "the number of O ligands that S replaces, n", "about": "These values are gathered from the members' own records, and the series may have further members that aren't given here. A pair of members is compared in the methods that have both. The methods disagree on it if two put it in opposite orders, each by more than any stated margin, and it's otherwise too close to tell if one is within that margin. Signs are counted likewise. A percentage is null where the mean size is within the margin. Agreement between methods doesn't show that they're right.", "quantities": [{"quantity": "the vertical ionisation energy, in eV", "methods_and_checks": ["Single points in PySCF, in a triple-zeta basis with diffuse functions (quadruple zeta for CCSD(T)), on ωB97X-D3(BJ) structures, with a shared spin–orbit shift and, unless the value is vertical, zero-point energy. A member may never have been made. The check that follows covers only the members that are marked as within it. On 24 measured vertical ionisation energies of transition metals' compounds (d⁰ and d¹⁰ halides and oxides, metallocenes and two carbonyls), ωB97M-V is off by a mean of 0.22 eV (2.3%), which passes the limit of 5% that was set beforehand, as do its trends."], "members": [{"member": "MoO2", "note": "In the reference determinant of B2GP-PLYP-D3(BJ), MoO2⁺ at the neutral's structure is a mixture of spins (⟨S²⟩ is 1.34, against 0.75 for a pure doublet), which makes B2GP-PLYP-D3(BJ) less sure.", "ωB97M-V": 8.78, "PBE0-D3(BJ)": 8.85, "r²SCAN-D4": 8.77, "B2GP-PLYP-D3(BJ)": 9.39, "CCSD(T)": 8.55}, {"member": "MoOS", "note": "In the reference determinant of CCSD(T), MoOS⁺ at the neutral's structure is a mixture of spins (⟨S²⟩ is 1.18, against 0.75 for a pure doublet), which makes CCSD(T) and B2GP-PLYP-D3(BJ) less sure.", "ωB97M-V": 8.5, "PBE0-D3(BJ)": 8.54, "r²SCAN-D4": 8.47, "B2GP-PLYP-D3(BJ)": 8.8, "CCSD(T)": 8.35}, {"member": "MoS2", "note": "In ωB97M-V, MoS2⁺ at the neutral's structure is a mixture of spins (⟨S²⟩ is 0.91, against 0.75 for a pure doublet), and no energy is corrected for that. In the reference determinant of B2GP-PLYP-D3(BJ), MoS2 is a mixture of spins (⟨S²⟩ is 2.17, against 2.00 for a pure triplet), which makes B2GP-PLYP-D3(BJ) less sure.", "ωB97M-V": 8.24, "PBE0-D3(BJ)": 8.25, "r²SCAN-D4": 8.18, "B2GP-PLYP-D3(BJ)": 8.66, "CCSD(T)": 8.12}], "agreement": {"margin": 0.05, "all methods": {"on_each_member's_sign": {"agree": 3, "disagree": 0}, "on_each_pair's_order": {"agree": 3, "disagree": 0}}, "PBE0-D3(BJ) against ωB97M-V": {"on_each_member's_sign": {"agree": 3, "disagree": 0}, "on_each_pair's_order": {"agree": 3, "disagree": 0}, "mean_difference": 0.04, "mean_absolute_difference_as_percent_of_the_mean_size": 0.5, "mean_absolute_difference_in_changes_between_members_as_percent_of_their_mean_size": 11.1}, "r²SCAN-D4 against ωB97M-V": {"on_each_member's_sign": {"agree": 3, "disagree": 0}, "on_each_pair's_order": {"agree": 3, "disagree": 0}, "mean_difference": -0.0333, "mean_absolute_difference_as_percent_of_the_mean_size": 0.4, "mean_absolute_difference_in_changes_between_members_as_percent_of_their_mean_size": 9.3}, "B2GP-PLYP-D3(BJ) against ωB97M-V": {"on_each_member's_sign": {"agree": 3, "disagree": 0}, "on_each_pair's_order": {"agree": 3, "disagree": 0}, "mean_difference": 0.443, "mean_absolute_difference_as_percent_of_the_mean_size": 5.2, "mean_absolute_difference_in_changes_between_members_as_percent_of_their_mean_size": 57.4}, "CCSD(T) against ωB97M-V": {"on_each_member's_sign": {"agree": 3, "disagree": 0}, "on_each_pair's_order": {"agree": 3, "disagree": 0}, "mean_difference": -0.167, "mean_absolute_difference_as_percent_of_the_mean_size": 2.0, "mean_absolute_difference_in_changes_between_members_as_percent_of_their_mean_size": 20.4}}}, {"quantity": "the adiabatic ionisation energy, in eV", "methods_and_checks": ["Single points in PySCF, in a triple-zeta basis with diffuse functions (quadruple zeta for CCSD(T)), on ωB97X-D3(BJ) structures, with a shared spin–orbit shift and, unless the value is vertical, zero-point energy. A member may never have been made. Each ion has the lowest form that any start reached. Other isomers weren't searched for, and may lie lower. The check that follows covers only the members that are marked as within it. On 23 measured adiabatic ionisation energies of transition metals' compounds (small oxides, carbonyls, Cp compounds and three monofluorides), ωB97M-V is off by a mean of 0.22 eV (2.9%), which passes the limit of 5% that was set beforehand, as do its trends."], "members": [{"member": "MoO2", "note": "It's within the check. In the reference determinant of B2GP-PLYP-D3(BJ), MoO2⁺ is a mixture of spins (⟨S²⟩ is 0.91, against 0.75 for a pure doublet), which makes B2GP-PLYP-D3(BJ) less sure.", "ωB97M-V": 8.63, "PBE0-D3(BJ)": 8.69, "r²SCAN-D4": 8.65, "B2GP-PLYP-D3(BJ)": 8.6, "CCSD(T)": 8.46}, {"member": "MoOS", "note": "In the reference determinant of CCSD(T), MoOS⁺ is a mixture of spins (⟨S²⟩ is 0.98, against 0.75 for a pure doublet), which makes CCSD(T) less sure.", "ωB97M-V": 8.34, "PBE0-D3(BJ)": 8.38, "r²SCAN-D4": 8.34, "B2GP-PLYP-D3(BJ)": 8.07, "CCSD(T)": 8.2}, {"member": "MoS2", "note": "In the reference determinant of B2GP-PLYP-D3(BJ), MoS2 is a mixture of spins (⟨S²⟩ is 2.17, against 2.00 for a pure triplet), which makes B2GP-PLYP-D3(BJ) less sure. In the reference determinant of CCSD(T), MoS2⁺ is a mixture of spins (⟨S²⟩ is 1.03, against 0.75 for a pure doublet), which makes CCSD(T) and B2GP-PLYP-D3(BJ) less sure.", "ωB97M-V": 8.11, "PBE0-D3(BJ)": 8.15, "r²SCAN-D4": 8.11, "B2GP-PLYP-D3(BJ)": 8.37, "CCSD(T)": 7.98}], "agreement": {"margin": 0.05, "all methods": {"on_each_member's_sign": {"agree": 3, "disagree": 0}, "on_each_pair's_order": {"agree": 2, "disagree": 1}}, "PBE0-D3(BJ) against ωB97M-V": {"on_each_member's_sign": {"agree": 3, "disagree": 0}, "on_each_pair's_order": {"agree": 3, "disagree": 0}, "mean_difference": 0.0467, "mean_absolute_difference_as_percent_of_the_mean_size": 0.6, "mean_absolute_difference_in_changes_between_members_as_percent_of_their_mean_size": 3.8}, "r²SCAN-D4 against ωB97M-V": {"on_each_member's_sign": {"agree": 3, "disagree": 0}, "on_each_pair's_order": {"agree": 3, "disagree": 0}, "mean_difference": 0.00667, "mean_absolute_difference_as_percent_of_the_mean_size": 0.1, "mean_absolute_difference_in_changes_between_members_as_percent_of_their_mean_size": 3.8}, "B2GP-PLYP-D3(BJ) against ωB97M-V": {"on_each_member's_sign": {"agree": 3, "disagree": 0}, "on_each_pair's_order": {"agree": 2, "disagree": 1}, "mean_difference": -0.0133, "mean_absolute_difference_as_percent_of_the_mean_size": 2.2, "mean_absolute_difference_in_changes_between_members_as_percent_of_their_mean_size": 101.9}, "CCSD(T) against ωB97M-V": {"on_each_member's_sign": {"agree": 3, "disagree": 0}, "on_each_pair's_order": {"agree": 3, "disagree": 0}, "mean_difference": -0.147, "mean_absolute_difference_as_percent_of_the_mean_size": 1.8, "mean_absolute_difference_in_changes_between_members_as_percent_of_their_mean_size": 7.7}}}, {"quantity": "the adiabatic electron affinity, in eV", "methods_and_checks": ["Single points in PySCF, in a triple-zeta basis with diffuse functions (quadruple zeta for CCSD(T)), on ωB97X-D3(BJ) structures, with a shared spin–orbit shift and, unless the value is vertical, zero-point energy. A member may never have been made. Each ion has the lowest form that any start reached. Other isomers weren't searched for, and may lie lower. The check that follows covers only the members that are marked as within it. On 36 measured adiabatic electron affinities of transition metals' compounds (mostly oxides and carbonyls, with only two halides), ωB97M-V is off by a mean of 0.20 eV (9.8%), which passes the limit of 12% that was set beforehand, as do its trends."], "members": [{"member": "MoO2", "note": "It's within the check.", "ωB97M-V": 2.09, "PBE0-D3(BJ)": 2.06, "r²SCAN-D4": 1.97, "B2GP-PLYP-D3(BJ)": 1.87, "CCSD(T)": 2.07}, {"member": "MoOS", "ωB97M-V": 2.42, "PBE0-D3(BJ)": 2.37, "r²SCAN-D4": 2.3, "B2GP-PLYP-D3(BJ)": 2.17, "CCSD(T)": 2.36}, {"member": "MoS2", "note": "In the reference determinant of B2GP-PLYP-D3(BJ), MoS2 is a mixture of spins (⟨S²⟩ is 2.17, against 2.00 for a pure triplet), which makes B2GP-PLYP-D3(BJ) less sure.", "ωB97M-V": 2.68, "PBE0-D3(BJ)": 2.61, "r²SCAN-D4": 2.55, "B2GP-PLYP-D3(BJ)": 2.39, "CCSD(T)": 2.56}], "agreement": {"margin": 0.05, "all methods": {"on_each_member's_sign": {"agree": 3, "disagree": 0}, "on_each_pair's_order": {"agree": 3, "disagree": 0}}, "PBE0-D3(BJ) against ωB97M-V": {"on_each_member's_sign": {"agree": 3, "disagree": 0}, "on_each_pair's_order": {"agree": 3, "disagree": 0}, "mean_difference": -0.05, "mean_absolute_difference_as_percent_of_the_mean_size": 2.1, "mean_absolute_difference_in_changes_between_members_as_percent_of_their_mean_size": 6.8}, "r²SCAN-D4 against ωB97M-V": {"on_each_member's_sign": {"agree": 3, "disagree": 0}, "on_each_pair's_order": {"agree": 3, "disagree": 0}, "mean_difference": -0.123, "mean_absolute_difference_as_percent_of_the_mean_size": 5.1, "mean_absolute_difference_in_changes_between_members_as_percent_of_their_mean_size": 1.7}, "B2GP-PLYP-D3(BJ) against ωB97M-V": {"on_each_member's_sign": {"agree": 3, "disagree": 0}, "on_each_pair's_order": {"agree": 3, "disagree": 0}, "mean_difference": -0.253, "mean_absolute_difference_as_percent_of_the_mean_size": 10.6, "mean_absolute_difference_in_changes_between_members_as_percent_of_their_mean_size": 11.9}, "CCSD(T) against ωB97M-V": {"on_each_member's_sign": {"agree": 3, "disagree": 0}, "on_each_pair's_order": {"agree": 3, "disagree": 0}, "mean_difference": -0.0667, "mean_absolute_difference_as_percent_of_the_mean_size": 2.8, "mean_absolute_difference_in_changes_between_members_as_percent_of_their_mean_size": 16.9}}}, {"quantity": "the peak of the total cross section for ionisation by electrons, in Å²", "methods_and_checks": ["The binary-encounter-Bethe (BEB) model, on PySCF's Hartree–Fock orbitals with its threshold moved to DFT's ionisation energy, or on G₀W₀'s levels from ωB97X-D3(BJ). Both have core potentials beyond Ne. On 1 measured peak cross section of a transition metal's compound, BEB on Hartree–Fock's levels is off by 0.30 Å² (2.0%), but that is too few to judge."], "members": [{"member": "MoO2", "BEB on Hartree–Fock's levels": 7.2, "BEB on G₀W₀'s levels": 8.56}, {"member": "MoOS", "note": "Hartree–Fock's electronic state is only partly like DFT's, so the sum on its levels is rougher than usual.", "BEB on Hartree–Fock's levels": 9.36, "BEB on G₀W₀'s levels": 11.3}, {"member": "MoS2", "note": "In the reference determinant of B2GP-PLYP-D3(BJ), MoS2 is a mixture of spins (⟨S²⟩ is 2.17, against 2.00 for a pure triplet), which makes B2GP-PLYP-D3(BJ) less sure.", "BEB on Hartree–Fock's levels": 12.2, "BEB on G₀W₀'s levels": 14.2}], "agreement": {"BEB on G₀W₀'s levels against BEB on Hartree–Fock's levels": {"on_each_member's_sign": {"agree": 3, "disagree": 0}, "on_each_pair's_order": {"agree": 3, "disagree": 0}, "mean_difference": 1.77, "mean_absolute_difference_as_percent_of_the_mean_size": 18.4, "mean_absolute_difference_in_changes_between_members_as_percent_of_their_mean_size": 12.8}}}, {"quantity": "the mean static electronic polarisability, in Å³", "methods_and_checks": ["ωB97M-V without its VV10 term, in PySCF, with all electrons in x2c-TZVPPall and diffuse functions. The polarisability is the electronic part alone, from the dipole in small static fields. The check that follows covers only the members that are marked as within it. On 16 measured polarisabilities (of hydrides, halides, three metallocenes and OsO4), ωB97M-V is off by a mean of 0.31 Å³ (3.6%), which passes the limit of 6% that was set beforehand, as do its trends."], "members": [{"member": "MoO2", "ωB97M-V": 7.73}, {"member": "MoOS", "ωB97M-V": 10.6}, {"member": "MoS2", "note": "In the reference determinant of B2GP-PLYP-D3(BJ), MoS2 is a mixture of spins (⟨S²⟩ is 2.17, against 2.00 for a pure triplet), which makes B2GP-PLYP-D3(BJ) less sure.", "ωB97M-V": 13.8}]}]}